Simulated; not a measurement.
{"formula": "Pu2Ni4GaSi3", "space_group": "P-4m2", "property": "orbital make-up of the electronic states", "method": {"name": "r²SCAN, with Löwdin's projections of the states", "program": "our DFT code", "known_error": "In our tests on 61 crystals, our DFT code and VASP agreed within 0.05 eV on a centre and 1 point on a share nine times in ten, but another choice of orbitals often changes a share by 10 to 60% of itself, and typically moves a centre by 0.1 eV, or by 0.3 for an early metal's d and 0.7 for a metal's p."}, "notes": ["Our DFT code projects the states on free atoms' orbitals, made orthogonal by Löwdin's method, and our own script averages over energy, so counts and shares are approximate.", "A shell's centre is the mean energy of the middle 80% of its filled states, over all its element's atoms, and its marks are the means around their 10% and 90% points. Its count includes its share of the bonds, so a formally empty shell has one too.", "Energies are from the Fermi level, and states are counted down to −12 eV, or −17 for Pu 6d, Ga 4s, Ga 4p and Si 3p. A shell may have gaps between its marks, so its centre is a mean and needn't be a level. Weight in a distant band can pull a mark far out, and the centre too.", "In reality the 5f states of Pu are much changed by spin–orbit coupling and by correlation, which are left out, so their figures are only a rough guide.", "Densities of states are of both spins, and are converged to about 5%, except beside narrow peaks and in dips. Those at the Fermi level are averaged over about 0.1 eV, so beside a steep edge they take in its tail.", "The rest of the states lies in shells that aren't named, such as most elements' outer s, or in no orbital, as between the atoms. Most metals' empty p shells aren't projected on, so their neighbours' counts and shares take in part of that weight.", "The d shell of Pu is wide enough to take in part of the neighbours' states, so its weight in the filled states and at the Fermi level can be too high.", "The remaining notes are on the crystal's structure and ground state.", "A partly filled 5f shell has several states in r²SCAN, and a calculation can end in one that is up to 0.1 eV per atom above the lowest, with another gap and another ranking of the magnetic orders. In our tests, r²SCAN's volumes for metals with moments on plutonium ran from 6% too small to 10% too large.", "The ground state's moments on plutonium are the spins alone, without the orbital moments that spin–orbit coupling brings. The real moments on plutonium, and their order, may be quite different, and in many such metals they vanish.", "DFT can miss strong correlation in the 5f bands of plutonium, so the real states at the Fermi level may be quite different.", "r²SCAN can give a metal moments that are too large, or that the real one lacks, and can choose the wrong order."], "caution": "The crystal's structure or ground state is in some doubt; see the notes after the results.", "values": {"filled_shells": {"Pu 6d": {"electrons_per_atom": 2.8, "centre_eV": -3.43, "lower_mark_eV": -8.5, "upper_mark_eV": -0.4}, "Pu 5f": {"electrons_per_atom": 5.2, "centre_eV": -1.27, "lower_mark_eV": -2.4, "upper_mark_eV": -0.3}, "Ni 3d": {"electrons_per_atom": 8.8, "centre_eV": -2.27, "lower_mark_eV": -3.7, "upper_mark_eV": -1.0}, "Ga 4s": {"electrons_per_atom": 1.1, "centre_eV": -6.85, "lower_mark_eV": -10.0, "upper_mark_eV": -2.5}, "Ga 4p": {"electrons_per_atom": 2.2, "centre_eV": -3.43, "lower_mark_eV": -8.4, "upper_mark_eV": -0.5}, "Si 3p": {"electrons_per_atom": 2.8, "centre_eV": -3.34, "lower_mark_eV": -5.8, "upper_mark_eV": -0.7}}, "states_at_the_fermi_level_per_eV_per_atom": 0.91, "mean_states_per_eV_per_atom_in_ranges_from_the_fermi_level": {"−1.5 to 0 eV": 1.21, "−0.3 to 0 eV": 0.92, "0 to 0.3 eV": 1.0, "0 to 1.5 eV": 0.64}, "shares_at_the_fermi_level_percent": {"Pu 5f": 46, "Ni 3d": 25, "Pu 6d": 11, "Si 3p": 10, "Ga 4p": 4, "the rest": 4}, "states_at_the_fermi_level_per_eV_per_atom_of_its_element": {"Pu 6d": 0.52, "Pu 5f": 2.11, "Ni 3d": 0.56, "Ga 4s": 0.025, "Ga 4p": 0.34, "Si 3p": 0.31}}, "structure": {"cell": {"a": 3.998, "c": 9.498}, "sites": [["Pu", "2g", 0, 0.5, 0.2461], ["Ni", "1a", 0, 0, 0], ["Ni", "1b", 0.5, 0.5, 0], ["Ni", "2g", 0, 0.5, 0.6324], ["Ga", "1c", 0.5, 0.5, 0.5], ["Si", "1d", 0, 0, 0.5], ["Si", "2g", 0, 0.5, 0.873]], "relaxed_in": "r²SCAN", "starting_structure": "a calculated one from the Alexandria database"}, "ground_state": {"method": "r²SCAN", "program": "our DFT code", "energy_above_hull_meV_per_atom": 0, "magnetic_order": "antiferromagnetic"}, "notes_on_the_results": {"notes": ["Within 1.5 eV of the Fermi level the density of states, per eV and atom and averaged over about 0.1 eV, is highest (2.03) at −1.30 eV. Within 1.5 eV of the Fermi level it is lowest (0.34) at +1.45 eV.", "The remaining notes are on the crystal's structure and ground state.", "In its magnetic order, a distortion strains the crystal by up to 0.3% and shifts atoms by up to 0.04 Å, which is averaged out in the structure that is given."]}, "run_times": {"this_property": ["Our DFT code, r²SCAN single point with density of states (20 atoms, 180 k-points, 1,071-point k-mesh for the density of states, spin-polarised): 7.3 min on 16 vCPUs (Intel Xeon)."]}}